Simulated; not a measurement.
{"formula": "USbTe", "space_group": "P4/nmm", "property": "band gap", "method": {"name": "HSE06, without phonons or spin–orbit coupling", "program": "dft", "known_error": "In our tests HSE06 left no gap in two magnets that are measured to have one of about 1 eV or more."}, "notes": ["The calculation keeps the crystal's symmetry, so it could miss a gap that needs orbitals or charges to order, or atoms to pair.", "The remaining notes are on the crystal's structure and ground state.", "A partly filled 5f shell has several states in r²SCAN, and a calculation can end in one that is up to 0.1 eV per atom above the lowest, with another gap and another ranking of the magnetic orders. In our tests, r²SCAN's volumes for metals with moments on uranium ran from 4% too small to 7% too large.", "DFT can miss strong correlation in the 5f bands of uranium, so the real states at the Fermi level may be quite different.", "r²SCAN+rVV10 can give a metal moments that are too large, or that the real one lacks, and can choose the wrong order."], "caution": "Some of these results are doubtful; see the notes after them.", "values": {"band_gap_eV": 0.0}, "measured": ["Measured: band gap 0 eV (a metal, no gap)."], "structure": {"origin_choice": 2, "cell": {"a": 4.32, "c": 9.262}, "sites": [["U", "2c", 0.25, 0.25, 0.27], ["Sb", "2a", 0.75, 0.25, 0], ["Te", "2c", 0.25, 0.25, 0.6273]], "relaxed_in": "r²SCAN+rVV10", "starting_structure": "a measured one from the Crystallography Open Database"}, "ground_state": {"method": "r²SCAN+rVV10", "program": "dft", "energy_above_hull_meV_per_atom": 0, "band_gap_eV": 0.0, "band_gap_with_spin_orbit_eV": 0.0, "magnetic_order": "ferromagnetic", "kind_of_order_is_decided_in_this_method": false}, "notes_on_the_results": {"notes": ["Neither spin has a gap at the Fermi level in HSE06.", "HSE06's state is the lower of two that were found with the d or f orbitals filled differently, by 7 meV per atom.", "The remaining notes are on the crystal's structure and ground state.", "Only estimates put some other structures of this formula higher, so one may still be lower. They rest partly on a stored DFT result in the DFT code's r²SCAN, shifted by a fit to the scale of the DFT code's r²SCAN+rVV10, and partly on a structure that a learned potential relaxed, and DFT didn't.", "The ground state's moments on uranium are the spins alone, without the orbital moments that spin–orbit coupling brings. The real moments on uranium, and their order, may be quite different, and in many such metals they vanish.", "The magnetic order is undecided, since the lowest states are too close to rank with confidence."]}, "run_times": {"this_property": ["HSE06 single point with band energies, 4 runs (6 atoms, 147 k-points, bands at 10 k-points, spin-polarised): 5.4 to 9.6 min each on 16 vCPUs (AMD EPYC), summing to 26 min.", "PBEsol+U single point, 3 runs (6 atoms, 16 k-points, spin-polarised): 5 to 9 s each on 4 vCPUs (AMD EPYC), summing to 21 s.", "PBEsol+U search for the lowest filling of the orbitals (6 atoms, 16 k-points, spin-polarised, light settings): 39 s on 4 vCPUs (AMD EPYC).", "Together these used 7.0 vCPU-hours."]}}